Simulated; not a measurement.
{"formula": "C21H15FO", "space_group": "C2", "property": "spin–orbit splittings at the band edges", "method": {"name": "r²SCAN with spin–orbit coupling", "program": "dft", "known_error": "In our tests on 11 semiconductors with no atom heavier than tellurium, r²SCAN's split-off energies were typically 5% under the measured ones (in Carrier and Wei, arXiv:cond-mat/0403409), while its gaps are usually too narrow, and its spin splittings have had only one test against measurement (Sakano et al., arXiv:1205.3005)."}, "notes": ["The bands, and so the gap, were made self-consistent with spin–orbit coupling, with no atom moved.", "Coordinates of k are in the reciprocal axes of the conventional cell.", "The remaining notes are on the crystal's structure and ground state.", "In a crystal of molecules, the gap in r²SCAN+rVV10 was typically 35 to 45% narrower than by G₀W₀ in our tests."], "values": {"r²SCAN_gap_without_the_coupling_eV": 2.49, "r²SCAN_gap_with_the_coupling_eV": 2.49, "valence_top_at": "near k = (0.06, 0.39, −0.5)", "conduction_bottom_at": "zone-boundary point k = (0, 0, 0.5)", "valence_spin_splitting_meV": 0, "conduction_spin_splitting_meV": 0, "conduction_spin_splitting_coefficient_α_eV_Å": "under 0.05"}, "structure": {"cell": {"a": 27.5, "b": 5.202, "c": 10.883, "beta": 109.72}, "sites": [["C", "4c", 0.0427, -0.0208, 0.2211], ["C", "4c", 0.0505, 0.3936, 0.6639], ["C", "4c", 0.0505, 0.4843, 0.784], ["C", "4c", 0.0569, 0.8938, 0.35], ["C", "4c", 0.0766, 0.1302, 0.1834], ["C", "4c", 0.0789, 0.7033, 0.8376], ["C", "4c", 0.0781, 0.5223, 0.5969], ["C", "4c", 0.1055, 0.9585, 0.4365], ["C", "4c", 0.1067, 0.8316, 0.7714], ["C", "4c", 0.1065, 0.744, 0.6494], ["C", "4c", 0.1245, 0.2067, 0.2683], ["C", "4c", 0.1324, 0.8913, 0.5744], ["C", "4c", 0.1379, 0.1176, 0.3946], ["C", "4c", 0.1806, 1, 0.6153], ["C", "4c", 0.1862, 0.1704, 0.5072], ["C", "4c", 0.1875, 0.4095, 0.0406], ["C", "4c", 0.1927, 0.6249, 0.1196], ["C", "4c", 0.2241, 0.9709, 0.7361], ["C", "4c", 0.2264, 0.2253, 0.0729], ["C", "4c", 0.2301, 0.7547, 0.8172], ["C", "4c", 0.2361, 0.6549, 0.23], ["H", "4c", 0.0056, 0.9297, 0.1502], ["H", "4c", 0.0285, 0.3855, 0.8355], ["H", "4c", 0.03, 0.777, 0.3794], ["H", "4c", 0.0289, 0.2215, 0.6224], ["H", "4c", 0.0792, 0.7745, 0.9316], ["H", "4c", 0.078, 0.4495, 0.5034], ["H", "4c", 0.1283, 1.0038, 0.8124], ["H", "4c", 0.1498, 0.3275, 0.2355], ["H", "4c", 0.1534, 0.3857, 0.955], ["H", "4c", 0.1629, 0.7714, 0.0961], ["H", "4c", 0.1859, 0.3729, 0.5369], ["H", "4c", 0.2007, 0.6063, 0.7929], ["H", "4c", 0.2229, 0.0568, 0.0122], ["H", "4c", 0.2389, 0.8245, 0.2896], ["H", "4c", 0.2497, 0.2904, 0.4861], ["O", "4c", 0.232, 0.1251, 0.4773], ["F", "4c", 0.0623, 0.2081, 0.0574]], "relaxed_in": "r²SCAN+rVV10", "starting_structure": "a measured one from the Crystallography Open Database"}, "ground_state": {"method": "r²SCAN+rVV10", "program": "dft", "energy_above_hull_meV_per_atom": 203, "magnetic_order": "none"}, "notes_on_the_results": {"notes": ["Without the coupling, neither edge is a threefold level that lies clear of the other bands, so no split-off energy is given.", "Spins at the valence edge: the band's two branches lie within 1 meV of each other. The edge lies 0.172 Å⁻¹ from the zone-boundary point k = (0.5, 0.5, −0.5), where time reversal makes them meet, and 5.1 meV higher than the band there. That is more than the splitting, so the edge has been moved by something else, and no linear coefficient describes it.", "Spins at the conduction edge: the band's two branches lie within 1 meV of each other. Near the zone-boundary point k = (0, 0, 0.5) they have no splitting that is linear in k, or one with a coefficient under 0.05 eV Å.", "The remaining notes are on the crystal's structure and ground state.", "Its volume ends 6% smaller than in the measured structure from which it began. The calculation leaves out thermal and zero-point expansion."]}, "run_times": {"this_property": ["r²SCAN single point, 2 runs (76 atoms): 16 s (15 k-points) and 47 s (60 k-points) on 16 vCPUs (Intel Xeon).", "r²SCAN single point with band energies, 3 runs (76 atoms, 15 k-points): from 38 s (bands at 15 k-points) to 63 s (bands at 30 k-points) on 16 vCPUs (Intel Xeon), summing to 2.4 min.", "r²SCAN+SOC single point with band energies (76 atoms, 15 k-points, with a search for the band edges over many further k-points): 4.7 min on 16 vCPUs (Intel Xeon).", "Together these used 2.2 vCPU-hours."]}}